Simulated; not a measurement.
{"formula": "LiLa2SbO6", "space_group": "P2_1/c", "property": "electronic permittivity and Born charges", "method": {"name": "HSE06 perturbation theory, with the ions held, on the structure from r²SCAN", "program": "dft", "known_error": "In our tests of HSE06 on 19 crystals without moments, the electronic permittivity was typically 2% from the measured one, and at worst 35% too low."}, "notes": ["The indices and the reflectance, at normal incidence, hold well below the gap and above the vibrations, and the polarisability is by Clausius and Mossotti's relation. A single permittivity is a mean over directions, and the single index and the reflectance follow from the mean electronic permittivity. The principal indices are listed lowest first, and the birefringence is their spread.", "Tensors have x along a and y in the plane of a and b, and a Born tensor is that of the atom at its site's listed position, with a row for each direction of the field. An element's sites are numbered in the structure's order.", "The structure's stability wasn't tested in HSE06.", "The values leave out spin–orbit coupling.", "The remaining notes are on the crystal's structure and ground state.", "The gap in r²SCAN is typically 20 to 30% too narrow, by our tests."], "structure": {"cell": {"a": 5.625, "b": 5.734, "c": 9.744, "beta": 125.01}, "sites": [["Li", "2a", 0, 0, 0], ["La", "4e", 0.2383, 0.0452, 0.749], ["Sb", "2d", 0.5, 0, 0.5], ["O", "4e", 0.1725, 0.1969, 0.4549], ["O", "4e", 0.2566, 0.718, 0.4507], ["O", "4e", 0.349, 0.0264, 0.2598]], "relaxed_in": "r²SCAN", "starting_structure": "a measured one from the Crystallography Open Database"}, "values": {"electronic_permittivity": 3.93, "refractive_index": 1.98, "principal_refractive_indices": [1.968, 1.981, 2.001], "birefringence": 0.033, "reflectance_below_the_gap": 0.109, "electronic_polarisability_Å3_per_formula_unit": 15.2, "electronic_permittivity_tensor": [[3.99, 0, 0.03], [0, 3.92, 0], [0.03, 0, 3.88]], "born_charges_e": [{"site": "Li", "mean": 1.26, "tensor": [[1.25, 0.05, -0.06], [0, 1.27, 0.05], [0.02, 0.03, 1.26]]}, {"site": "La", "mean": 4.13, "tensor": [[4.3, 0.27, 0.16], [0.08, 4.14, 0.01], [-0.1, 0.18, 3.96]]}, {"site": "Sb", "mean": 4.26, "tensor": [[4.28, -0.06, -0.25], [0.41, 4.2, -0.19], [0.46, 0.05, 4.3]]}, {"site": "O1", "mean": -2.29, "tensor": [[-2.46, -0.1, -0.1], [-0.1, -2.12, 0.09], [-0.17, 0, -2.28]]}, {"site": "O2", "mean": -2.3, "tensor": [[-2.06, 0.06, -0.22], [0.02, -2.57, -0.33], [-0.26, -0.33, -2.26]]}, {"site": "O3", "mean": -2.31, "tensor": [[-2.54, 0.33, 0.31], [0.26, -2.18, 0.15], [0.29, 0.14, -2.2]]}]}, "ground_state": {"method": "r²SCAN", "program": "dft", "energy_above_hull_meV_per_atom": 0, "magnetic_order": "none"}, "run_times": {"this_property": ["HSE06 single point (20 atoms, 12 k-points): 12 s on 16 vCPUs (AMD EPYC).", "HSE06 DFPT permittivity and Born charges with their ground state (20 atoms, 12 k-points, further k-points of its own for the field's response): 64 s on 16 vCPUs (AMD EPYC).", "Together these used 20 vCPU-minutes."]}}